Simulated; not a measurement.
{"formula": "La2RhCu4Ga3", "space_group": "P-4m2", "property": "Bader charges", "method": {"name": "r²SCAN, with Bader's analysis of the density", "program": "our DFT code", "known_error": "In our tests on over 100 crystals, our DFT code's and VASP's mean charges of an element differed by 0.01 e in the median, and by about 0.3 e at most, in perchlorates, where our DFT code's match a calculation with all the electrons."}, "notes": ["Sites are numbered by element in the order of the structure's list, and are given only where an element's atoms differ by 0.05 e or more.", "A Bader charge is not an oxidation state: in a salt it's usually smaller, and in an alloy it also counts how the atoms share the space.", "Our own script averages the atoms' charges, and gives any maximum of the density on a bond between two like atoms of a non-metal or metalloid to those atoms.", "Electrons between the atoms, as in an electride, count as an atom's unless the density has a maximum there."], "values": {"mean_charges_e": {"La": 1.53, "Rh": -0.76, "Cu": -0.42, "Ga": -0.21}, "charges_of_unlike_sites_e": {"Ga1": -0.07, "Ga2": -0.27}, "mean_basin_volumes_Å3": {"La": 21.6, "Rh": 20.5, "Cu": 16.0, "Ga": 17.6}}, "structure": {"cell": {"a": 4.192, "c": 10.27}, "sites": [["La", "2g", 0, 0.5, 0.244], ["Rh", "1a", 0, 0, 0], ["Cu", "1c", 0.5, 0.5, 0.5], ["Cu", "1d", 0, 0, 0.5], ["Cu", "2g", 0, 0.5, 0.863], ["Ga", "1b", 0.5, 0.5, 0], ["Ga", "2g", 0, 0.5, 0.6222]], "relaxed_in": "r²SCAN", "starting_structure": "a calculated one from the Alexandria database"}, "ground_state": {"method": "r²SCAN", "program": "our DFT code", "energy_above_hull_meV_per_atom": 101, "magnetic_order": "none"}, "run_times": {"this_property": ["Our DFT code, r²SCAN single point with Bader charges (10 atoms, 486 k-points): 66 s on 4 vCPUs (AMD EPYC)."]}}